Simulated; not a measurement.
{"formula": "Y3Ag3Al8", "space_group": "Immm", "property": "electric field gradients and quadrupole couplings", "method": {"name": "r²SCAN", "program": "dft", "known_error": "In our tests on 74 crystals, 83 quadrupole couplings of various elements lay typically 10% from the measured ones, and within 25% four times in five, though small ones can be far off."}, "notes": ["The gradients are for atoms at rest. Vzz is the tensor's principal value of largest size. A coupling is the size of eQVzz/h, for the isotope's tabulated quadrupole moment Q (Stone, IAEA, INDC(NDS)-0833, 2021). A site's number counts its element's sites in the structure's order."], "caution": "Some of these results are doubtful; see the notes after them.", "values": {"sites": {"Y1": {"Vzz_1e21_V_per_m2": -4.47, "asymmetry": 0.18}, "Y2": {"Vzz_1e21_V_per_m2": 2.58, "asymmetry": 0.87}, "Ag1": {"Vzz_1e21_V_per_m2": 2.85, "asymmetry": 0.27}, "Ag2": {"Vzz_1e21_V_per_m2": -1.95, "asymmetry": 0.32}, "Al1": {"Vzz_1e21_V_per_m2": 1.54, "asymmetry": 0.86, "Vzz_axis": "at 78° to its shortest bond (to Al)", "isotope": "27Al", "quadrupole_coupling_size_MHz": 5.44, "highest_NQR_line_MHz": 1.47}, "Al2": {"Vzz_1e21_V_per_m2": 1.05, "asymmetry": 0.2, "Vzz_axis": "at 44° to its shortest bond (to Al)", "isotope": "27Al", "quadrupole_coupling_size_MHz": 3.71, "highest_NQR_line_MHz": 1.1}}}, "structure": {"cell": {"a": 4.387, "b": 9.695, "c": 12.72}, "sites": [["Y", "2a", 0, 0, 0], ["Y", "4i", 0, 0, 0.2976], ["Ag", "2d", 0.5, 0, 0.5], ["Ag", "4h", 0, 0.1988, 0.5], ["Al", "8l", 0, 0.2836, 0.1344], ["Al", "8l", 0, 0.366, 0.3407]], "relaxed_in": "r²SCAN", "starting_structure": "a calculated one from the Alexandria database"}, "ground_state": {"method": "r²SCAN", "program": "dft", "energy_above_hull_meV_per_atom": 24, "magnetic_order": "none"}, "notes_on_the_results": {"notes": ["By Löwdin's projections, Al1's p orbital along the axis of Vzz holds 0.75 electrons, and the two across it 0.84 each on average; Al2's p orbital along the axis of Vzz holds 0.76 electrons, and the two across it 0.83 each on average. These counts move charge from anions to cations, so they compare only between sites with like neighbours, and to about 0.03 electron. In our tests an imbalance of under 0.2 electron followed the gradient poorly.", "At Y1, Y2, Ag1 and Ag2, a coarser mesh of k-points may change the gradient by up to a quarter, or by 0.04 × 10²¹ V/m² where it is small.", "Where the asymmetry is near 1, Vzz's sign and axis say little."]}, "run_times": {"this_property": ["r²SCAN single point with electric field gradients, 2 runs (14 atoms): 8 s (375 k-points) and 18 s (675 k-points) on 16 vCPUs (AMD EPYC).", "r²SCAN single point (14 atoms, 375 k-points): 12 s on 16 vCPUs (AMD EPYC).", "Together these used 10 vCPU-minutes."]}}